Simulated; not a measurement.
{"formula": "Rb2TlNbS4", "space_group": "I-4", "property": "spin–orbit splittings at the band edges", "method": {"name": "r²SCAN with spin–orbit coupling", "program": "dft", "known_error": "In our tests on 11 semiconductors with no atom heavier than tellurium, r²SCAN's split-off energies were typically 5% under the measured ones (in Carrier and Wei, arXiv:cond-mat/0403409), while its gaps are usually too narrow, and its spin splittings have had only one test against measurement (Sakano et al., arXiv:1205.3005)."}, "notes": ["The bands, and so the gap, were made self-consistent with spin–orbit coupling, with no atom moved.", "Coordinates of k are in the reciprocal axes of the conventional cell.", "The remaining notes are on the crystal's structure and ground state.", "The gap in r²SCAN+rVV10 is typically 20 to 30% too narrow, by our tests."], "values": {"r²SCAN_gap_without_the_coupling_eV": 1.78, "r²SCAN_gap_with_the_coupling_eV": 1.74, "valence_top_at": "Γ", "conduction_bottom_at": "near k = (0.02, 0, 1)", "valence_spin_splitting_meV": 0, "valence_spin_splitting_coefficient_α_eV_Å": "under 0.05", "conduction_spin_splitting_meV": 4, "conduction_spin_splitting_coefficient_α_eV_Å": 0.14}, "structure": {"cell": {"a": 8.019, "c": 8.273}, "sites": [["Rb", "2a", 0, 0, 0], ["Rb", "2c", 0, 0.5, 0.25], ["Tl", "2b", 0, 0, 0.5], ["Nb", "2d", 0, 0.5, 0.75], ["S", "8g", 0.158, 0.3237, 0.5965]], "relaxed_in": "r²SCAN+rVV10", "starting_structure": "a calculated one from the Alexandria database"}, "ground_state": {"method": "r²SCAN+rVV10", "program": "dft", "energy_above_hull_meV_per_atom": 88, "magnetic_order": "none"}, "notes_on_the_results": {"notes": ["Without the coupling, neither edge is a threefold level that lies clear of the other bands, so no split-off energy is given.", "Spins at the valence edge: the band's two branches lie within 1 meV of each other. Near Γ they have no splitting that is linear in k, or one with a coefficient under 0.05 eV Å. The fit gives about 0.021, which is too small to be resolved here.", "Spins at the conduction edge: the band's two branches lie 4.5 meV apart. The edge lies 0.016 Å⁻¹ from the zone-boundary point k = (0, 0, 1), where time reversal makes them meet, and 1.2 meV lower than the band there. Near that point they part by 2αk, with a linear coefficient α of 0.14 eV Å across [0 0 1] and next to nothing along it. The spins turn the opposite way to k as k goes round the point, in Dresselhaus's pattern. Their component along any one axis makes up at most 50% of their squared length, with each direction of k weighted by its splitting squared. Rashba's pattern makes up 0% of the spins' squared length, with the same weights."]}, "run_times": {"this_property": ["r²SCAN single point, 2 runs (8 atoms): 4 s (32 k-points) and 7 s (192 k-points) on 4 vCPUs (AMD EPYC).", "r²SCAN single point with band energies, 2 runs (8 atoms, 32 k-points): 4 s (bands at 12 k-points) and 6 s (bands at 44 k-points) on 4 vCPUs (AMD EPYC).", "r²SCAN+SOC single point with band energies (8 atoms, 32 k-points, with a search for the band edges over many further k-points): 20 s on 16 vCPUs (Intel Xeon).", "Together these used 6.7 vCPU-minutes."]}}